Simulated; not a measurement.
{"series": "A free film of a compound in the phase polar orthorhombic (Pca2₁) with (010) faces, 7 layers of cations thick, at its crystal's own lattice, bare", "what_changes": "the compound", "about": "These values are gathered from the members' own records, and the series may have further members that aren't given here. A pair of members is compared in the methods that have both. The methods disagree on it if two put it in opposite orders, each by more than any stated margin, and it's otherwise too close to tell if one is within that margin. Signs are counted likewise. A percentage is null where the mean size is within the margin. Agreement between methods doesn't show that they're right.", "quantities": [{"quantity": "the mean surface energy of its two faces, in J/m²", "methods_and_checks": ["Single points, in VASP unless another code is named, on r²SCAN+rVV10 structures that the learned potential PET-MAD searched, at 0 K with static nuclei. One-shot HSE06 is HSE06's energy and levels on r²SCAN+rVV10's orbitals, without self-consistency. r²SCAN+rVV10's bare surface energies, as means over Wulff shapes, against 17 measured on oxides, nearly all by calorimetry on powders: 28% off on average (our mark is 25%), and 7 are too large in size; the changes between them are 79% off (mark 50%), and 37 of 49 go the right way. This missed our marks. The measurements disagree too: monoclinic ZrO2 has 3.45 J/m² by its heat of solution (Radha et al., 2009), and 1.93 by that of adsorbing water (Drazin and Castro, 2015). r²SCAN+rVV10's shifts of the outer atoms, against 18 from diffraction on TiO2, Al2O3, MgO and ZnO: 64% off on average (our mark is 40%), and 12 are too large in size; 16 of 18 have the right sign. This missed our marks. A search with twice the effort, from another seed, found a lower form, by over 0.02 J/m², in 0 of 40 bare films that keep their phase. The largest gain was 0.00 J/m², or 0% of their mean surface energy. The records give the forms so found, but a film with no such start may have missed as much."], "members": [{"member": "HfO2", "note": "Its cut leaves two unlike faces.", "r²SCAN+rVV10": 2.378, "r²SCAN": 2.092, "PBEsol": 1.973, "LDA": 2.259, "one-shot HSE06": 1.927, "HSE06": 1.921}, {"member": "ZrO2", "note": "Its cut leaves two unlike faces.", "r²SCAN+rVV10": 2.139, "r²SCAN": 1.882, "PBEsol": 1.783, "LDA": 2.064, "one-shot HSE06": 1.768, "HSE06": 1.766}, {"member": "Hf0.5Zr0.5O2", "note": "Its cut leaves two unlike faces.", "r²SCAN+rVV10": 2.241, "r²SCAN": 1.973, "PBEsol": 1.864, "LDA": 2.148, "one-shot HSE06": 1.841, "HSE06": 1.838, "PBEsol in Quantum ESPRESSO": 1.88}], "agreement": {"margin": 0.02, "all methods": {"on_each_member's_sign": {"agree": 3, "disagree": 0}, "on_each_pair's_order": {"agree": 3, "disagree": 0}}, "r²SCAN against r²SCAN+rVV10": {"on_each_member's_sign": {"agree": 3, "disagree": 0}, "on_each_pair's_order": {"agree": 3, "disagree": 0}, "mean_difference": -0.27, "mean_absolute_difference_as_percent_of_the_mean_size": 12.0, "mean_absolute_difference_in_changes_between_members_as_percent_of_their_mean_size": 12.1}, "PBEsol against r²SCAN+rVV10": {"on_each_member's_sign": {"agree": 3, "disagree": 0}, "on_each_pair's_order": {"agree": 3, "disagree": 0}, "mean_difference": -0.379, "mean_absolute_difference_as_percent_of_the_mean_size": 16.8, "mean_absolute_difference_in_changes_between_members_as_percent_of_their_mean_size": 20.5}, "LDA against r²SCAN+rVV10": {"on_each_member's_sign": {"agree": 3, "disagree": 0}, "on_each_pair's_order": {"agree": 3, "disagree": 0}, "mean_difference": -0.0957, "mean_absolute_difference_as_percent_of_the_mean_size": 4.2, "mean_absolute_difference_in_changes_between_members_as_percent_of_their_mean_size": 18.4}, "one-shot HSE06 against r²SCAN+rVV10": {"on_each_member's_sign": {"agree": 3, "disagree": 0}, "on_each_pair's_order": {"agree": 3, "disagree": 0}, "mean_difference": -0.407, "mean_absolute_difference_as_percent_of_the_mean_size": 18.1, "mean_absolute_difference_in_changes_between_members_as_percent_of_their_mean_size": 33.5}, "HSE06 against r²SCAN+rVV10": {"on_each_member's_sign": {"agree": 3, "disagree": 0}, "on_each_pair's_order": {"agree": 3, "disagree": 0}, "mean_difference": -0.411, "mean_absolute_difference_as_percent_of_the_mean_size": 18.2, "mean_absolute_difference_in_changes_between_members_as_percent_of_their_mean_size": 35.1}}}, {"quantity": "the film's energy over the compound's usual crystal, in meV per cation", "methods_and_checks": ["Single points, in VASP unless another code is named, on r²SCAN+rVV10 structures that the learned potential PET-MAD searched, at 0 K with static nuclei. One-shot HSE06 is HSE06's energy and levels on r²SCAN+rVV10's orbitals, without self-consistency. r²SCAN+rVV10's bare surface energies, as means over Wulff shapes, against 17 measured on oxides, nearly all by calorimetry on powders: 28% off on average (our mark is 25%), and 7 are too large in size; the changes between them are 79% off (mark 50%), and 37 of 49 go the right way. This missed our marks. The measurements disagree too: monoclinic ZrO2 has 3.45 J/m² by its heat of solution (Radha et al., 2009), and 1.93 by that of adsorbing water (Drazin and Castro, 2015). r²SCAN+rVV10's shifts of the outer atoms, against 18 from diffraction on TiO2, Al2O3, MgO and ZnO: 64% off on average (our mark is 40%), and 12 are too large in size; 16 of 18 have the right sign. This missed our marks. A search with twice the effort, from another seed, found a lower form, by over 0.02 J/m², in 0 of 40 bare films that keep their phase. The largest gain was 0.00 J/m², or 0% of their mean surface energy. The records give the forms so found, but a film with no such start may have missed as much."], "members": [{"member": "HfO2", "note": "Its cut leaves two unlike faces.", "r²SCAN+rVV10": 602.9, "r²SCAN": 552.7, "PBEsol": 523.0, "LDA": 578.7, "one-shot HSE06": 524.1, "HSE06": 523.2}, {"member": "ZrO2", "note": "Its cut leaves two unlike faces.", "r²SCAN+rVV10": 546.1, "r²SCAN": 499.9, "PBEsol": 478.4, "LDA": 533.4, "one-shot HSE06": 485.1, "HSE06": 484.9}, {"member": "Hf0.5Zr0.5O2", "note": "Its cut leaves two unlike faces.", "r²SCAN+rVV10": 569.4, "r²SCAN": 522.0, "PBEsol": 496.7, "LDA": 552.0, "one-shot HSE06": 502.1, "HSE06": 501.8}], "agreement": {"margin": 3.0, "all methods": {"on_each_member's_sign": {"agree": 3, "disagree": 0}, "on_each_pair's_order": {"agree": 3, "disagree": 0}}, "r²SCAN against r²SCAN+rVV10": {"on_each_member's_sign": {"agree": 3, "disagree": 0}, "on_each_pair's_order": {"agree": 3, "disagree": 0}, "mean_difference": -47.9, "mean_absolute_difference_as_percent_of_the_mean_size": 8.4, "mean_absolute_difference_in_changes_between_members_as_percent_of_their_mean_size": 7.0}, "PBEsol against r²SCAN+rVV10": {"on_each_member's_sign": {"agree": 3, "disagree": 0}, "on_each_pair's_order": {"agree": 3, "disagree": 0}, "mean_difference": -73.4, "mean_absolute_difference_as_percent_of_the_mean_size": 12.8, "mean_absolute_difference_in_changes_between_members_as_percent_of_their_mean_size": 21.5}, "LDA against r²SCAN+rVV10": {"on_each_member's_sign": {"agree": 3, "disagree": 0}, "on_each_pair's_order": {"agree": 3, "disagree": 0}, "mean_difference": -18.1, "mean_absolute_difference_as_percent_of_the_mean_size": 3.2, "mean_absolute_difference_in_changes_between_members_as_percent_of_their_mean_size": 20.2}, "one-shot HSE06 against r²SCAN+rVV10": {"on_each_member's_sign": {"agree": 3, "disagree": 0}, "on_each_pair's_order": {"agree": 3, "disagree": 0}, "mean_difference": -69.0, "mean_absolute_difference_as_percent_of_the_mean_size": 12.1, "mean_absolute_difference_in_changes_between_members_as_percent_of_their_mean_size": 31.3}, "HSE06 against r²SCAN+rVV10": {"on_each_member's_sign": {"agree": 3, "disagree": 0}, "on_each_pair's_order": {"agree": 3, "disagree": 0}, "mean_difference": -69.5, "mean_absolute_difference_as_percent_of_the_mean_size": 12.1, "mean_absolute_difference_in_changes_between_members_as_percent_of_their_mean_size": 32.6}}}, {"quantity": "the film's gap, in eV", "methods_and_checks": ["Single points, in VASP unless another code is named, on r²SCAN+rVV10 structures that the learned potential PET-MAD searched, at 0 K with static nuclei. One-shot HSE06 is HSE06's energy and levels on r²SCAN+rVV10's orbitals, without self-consistency. The crystals' ionisation energies in HSE06, one-shot or self-consistent, against 9 from photoemission on oxides and GaN: 7% off on average (our mark is 10%), and 3 are too large in size; the changes between them are 71% off (mark 50%), and 24 of 27 go the right way. This missed our marks. A search with twice the effort, from another seed, found a lower form, by over 0.02 J/m², in 0 of 40 bare films that keep their phase. The largest gain was 0.00 J/m², or 0% of their mean surface energy. The records give the forms so found, but a film with no such start may have missed as much. One-shot gaps are wider than self-consistent ones by 10% in TiO2, 32% in CeO2, and within 5% of them in our other compounds that had both."], "members": [{"member": "HfO2", "note": "Its cut leaves two unlike faces.", "r²SCAN+rVV10": 4.09, "one-shot HSE06": 5.31, "HSE06": 5.17}, {"member": "ZrO2", "note": "Its cut leaves two unlike faces.", "r²SCAN+rVV10": 3.82, "one-shot HSE06": 5.03, "HSE06": 4.91}, {"member": "Hf0.5Zr0.5O2", "note": "Its cut leaves two unlike faces.", "r²SCAN+rVV10": 3.96, "one-shot HSE06": 5.19, "HSE06": 5.06}], "agreement": {"margin": 0.05, "all methods": {"on_each_member's_sign": {"agree": 3, "disagree": 0}, "on_each_pair's_order": {"agree": 3, "disagree": 0}}, "one-shot HSE06 against r²SCAN+rVV10": {"on_each_member's_sign": {"agree": 3, "disagree": 0}, "on_each_pair's_order": {"agree": 3, "disagree": 0}, "mean_difference": 1.22, "mean_absolute_difference_as_percent_of_the_mean_size": 30.8, "mean_absolute_difference_in_changes_between_members_as_percent_of_their_mean_size": 7.4}, "HSE06 against r²SCAN+rVV10": {"on_each_member's_sign": {"agree": 3, "disagree": 0}, "on_each_pair's_order": {"agree": 3, "disagree": 0}, "mean_difference": 1.09, "mean_absolute_difference_as_percent_of_the_mean_size": 27.5, "mean_absolute_difference_in_changes_between_members_as_percent_of_their_mean_size": 7.4}}}, {"quantity": "the crystal's ionisation energy through the film's faces, as their mean, in eV", "methods_and_checks": ["Single points, in VASP unless another code is named, on r²SCAN+rVV10 structures that the learned potential PET-MAD searched, at 0 K with static nuclei. One-shot HSE06 is HSE06's energy and levels on r²SCAN+rVV10's orbitals, without self-consistency. The crystals' ionisation energies in HSE06, one-shot or self-consistent, against 9 from photoemission on oxides and GaN: 7% off on average (our mark is 10%), and 3 are too large in size; the changes between them are 71% off (mark 50%), and 24 of 27 go the right way. This missed our marks. A search with twice the effort, from another seed, found a lower form, by over 0.02 J/m², in 0 of 40 bare films that keep their phase. The largest gain was 0.00 J/m², or 0% of their mean surface energy. The records give the forms so found, but a film with no such start may have missed as much. One-shot gaps are wider than self-consistent ones by 10% in TiO2, 32% in CeO2, and within 5% of them in our other compounds that had both."], "members": [{"member": "HfO2", "note": "Its cut leaves two unlike faces.", "r²SCAN+rVV10": 7.85, "one-shot HSE06": 8.6, "HSE06": 8.6}, {"member": "ZrO2", "note": "Its cut leaves two unlike faces.", "r²SCAN+rVV10": 7.63, "one-shot HSE06": 8.38, "HSE06": 8.38}, {"member": "Hf0.5Zr0.5O2", "note": "Its cut leaves two unlike faces.", "r²SCAN+rVV10": 7.72, "one-shot HSE06": 8.48, "HSE06": 8.47}], "agreement": {"margin": 0.05, "all methods": {"on_each_member's_sign": {"agree": 3, "disagree": 0}, "on_each_pair's_order": {"agree": 3, "disagree": 0}}, "one-shot HSE06 against r²SCAN+rVV10": {"on_each_member's_sign": {"agree": 3, "disagree": 0}, "on_each_pair's_order": {"agree": 3, "disagree": 0}, "mean_difference": 0.753, "mean_absolute_difference_as_percent_of_the_mean_size": 9.7, "mean_absolute_difference_in_changes_between_members_as_percent_of_their_mean_size": 4.5}, "HSE06 against r²SCAN+rVV10": {"on_each_member's_sign": {"agree": 3, "disagree": 0}, "on_each_pair's_order": {"agree": 3, "disagree": 0}, "mean_difference": 0.75, "mean_absolute_difference_as_percent_of_the_mean_size": 9.7, "mean_absolute_difference_in_changes_between_members_as_percent_of_their_mean_size": 0.0}}}, {"quantity": "the mean surface stress, in N/m", "methods_and_checks": ["Single points, in VASP unless another code is named, on r²SCAN+rVV10 structures that the learned potential PET-MAD searched, at 0 K with static nuclei. One-shot HSE06 is HSE06's energy and levels on r²SCAN+rVV10's orbitals, without self-consistency. It hasn't been checked against measurements. A search with twice the effort, from another seed, found a lower form, by over 0.02 J/m², in 0 of 40 bare films that keep their phase. The largest gain was 0.00 J/m², or 0% of their mean surface energy. The records give the forms so found, but a film with no such start may have missed as much."], "members": [{"member": "HfO2", "note": "Its cut leaves two unlike faces.", "r²SCAN+rVV10": 1.86}, {"member": "ZrO2", "note": "Its cut leaves two unlike faces.", "r²SCAN+rVV10": 1.99}, {"member": "Hf0.5Zr0.5O2", "note": "Its cut leaves two unlike faces.", "r²SCAN+rVV10": 2.13}]}, {"quantity": "the polar shift in the film's middle, as a percentage of the crystal's", "methods_and_checks": ["Single points, in VASP unless another code is named, on r²SCAN+rVV10 structures that the learned potential PET-MAD searched, at 0 K with static nuclei. One-shot HSE06 is HSE06's energy and levels on r²SCAN+rVV10's orbitals, without self-consistency. It hasn't been checked against measurements. A search with twice the effort, from another seed, found a lower form, by over 0.02 J/m², in 0 of 40 bare films that keep their phase. The largest gain was 0.00 J/m², or 0% of their mean surface energy. The records give the forms so found, but a film with no such start may have missed as much."], "members": [{"member": "HfO2", "note": "Its cut leaves two unlike faces.", "r²SCAN+rVV10": 87.0}, {"member": "ZrO2", "note": "Its cut leaves two unlike faces.", "r²SCAN+rVV10": 92.0}, {"member": "Hf0.5Zr0.5O2", "note": "Its cut leaves two unlike faces.", "r²SCAN+rVV10": 92.0}]}]}